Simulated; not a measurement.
{"formula": "KHF2", "space_group": "I4/mcm", "property": "the optical frequencies, with the atoms that move in each", "method": {"name": "lattice dynamics at Γ, starting from the crystal as relaxed in PBE0", "program": "our DFT code", "run_in": "PBE0", "as_run": ["Our DFT code calculated the vibrations at Γ by perturbation theory in PBE0, for the relaxed crystal."], "in_general": "The harmonic frequencies at the zone centre of the primitive cell are calculated in the ground state's own method and magnetic order, for a metal or an insulator. They leave out the longitudinal shift, anharmonicity and the rest of the zone, so they can't show that a crystal is stable. Against 15 or more crystals' measurements, r²SCAN's and HSE06's highest frequency was typically 2 or 3% off, more if soft. Our DFT code gives the force constants, or VASP the forces on displaced atoms, from which our own scripts take them. The scripts impose the crystal's symmetry and the acoustic sum rule, and find the modes."}, "notes": ["Our DFT code calculated the vibrations at Γ by perturbation theory in PBE0, for the relaxed crystal."], "structure": {"cell": {"a": 5.688, "c": 6.847}, "sites": [["K", "4a", 0, 0, 0.25], ["H", "4d", 0, 0.5, 0], ["F", "8h", 0.1409, 0.6409, 0]], "relaxed_in": "PBE0", "starting_structure": "a measured one from the Crystallography Open Database"}, "values": {"lowest_optical_vibration_at_Γ_in_cm⁻¹": 104, "highest_vibration_at_Γ_without_the_longitudinal_shift_in_cm⁻¹": 1368}, "notes_on_the_results": {"notes": ["Optical vibrations at Γ in cm⁻¹, each with the element that has the largest share of its kinetic energy: 104 (97% F), 105 (×2, 67% K), 127 (×2, 58% F), 131 (×2, 67% F), 133 (100% F), 138 (50% K), 149 (76% K), 166 (×2, 89% F), 185 (76% F), 651 (100% F), 659 (100% F), 1249 (×2, 98% H), 1278 (98% H), 1326 (97% H), 1368 (×2, 98% H). In a polar crystal these are the transverse frequencies.", "Each element's frequency in cm⁻¹, if one of its atoms moved in every primitive cell, all in step, with the other atoms held, as a root mean square over sites and directions: K 116, H 1292 and F 325. The root mean square of all the frequencies at Γ, with the three acoustic ones as zero, is 688 cm⁻¹."]}, "run_times": {"this_calculation": ["Our DFT code, PBE0 DFPT Γ-point phonons with their ground state (8 atoms, 5×5×5 k-mesh): 3.5 min on 16 vCPUs (AMD EPYC)."]}}